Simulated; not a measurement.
{"formula": "La4Pt3Cu", "space_group": "Pmm2", "property": "orbital make-up of the electronic states", "method": {"name": "r²SCAN, with Löwdin's projections of the states", "program": "our DFT code", "known_error": "In our tests on 61 crystals, our DFT code and VASP agreed within 0.05 eV on a centre and 1 point on a share nine times in ten, but another choice of orbitals often changes a share by 10 to 60% of itself, and typically moves a centre by 0.1 eV, or by 0.3 for an early metal's d and 0.7 for a metal's p."}, "notes": ["Our DFT code projects the states on free atoms' orbitals, made orthogonal by Löwdin's method, and our own script averages over energy, so counts and shares are approximate.", "A shell's centre is the mean energy of the middle 80% of its filled states, over all its element's atoms, and its marks are the means around their 10% and 90% points. Its count includes its share of the bonds, so a formally empty shell has one too.", "Energies are from the Fermi level, and states are counted down to −12 eV, or −17 for La 5d. A shell may have gaps between its marks, so its centre is a mean and needn't be a level. Weight in a distant band can pull a mark far out, and the centre too.", "Densities of states are of both spins, and are converged to about 5%, except beside narrow peaks and in dips. Those at the Fermi level are averaged over about 0.1 eV, so beside a steep edge they take in its tail.", "The rest of the states lies in shells that aren't named, such as most elements' outer s, or in no orbital, as between the atoms. Most metals' empty p shells aren't projected on, so their neighbours' counts and shares take in part of that weight.", "The d shell of La is wide enough to take in part of the neighbours' states, so its weight in the filled states and at the Fermi level can be too high.", "The f shell of La is empty in the free atom, so its count is mixed in from other states, and its weight in the filled states and at the Fermi level depends much on the projection.", "These states are calculated without spin–orbit coupling, which would split Pt 5d."], "caution": "The crystal's structure or ground state is in some doubt; see the notes after the results.", "structure": {"cell": {"a": 3.998, "b": 4.545, "c": 11.156}, "sites": [["La", "1a", 0, 0, 0], ["La", "1b", 0, 0.5, 0.2722], ["La", "1c", 0.5, 0, 0.4981], ["La", "1d", 0.5, 0.5, 0.7655], ["Pt", "1a", 0, 0, 0.7284], ["Pt", "1b", 0, 0.5, 0.5412], ["Pt", "1c", 0.5, 0, 0.2114], ["Cu", "1d", 0.5, 0.5, 0.0596]], "relaxed_in": "r²SCAN", "starting_structure": "a calculated one from the Alexandria database"}, "values": {"filled_shells": {"La 5d": {"electrons_per_atom": 2.1, "centre_eV": -2.46, "lower_mark_eV": -4.6, "upper_mark_eV": -0.2}, "La 4f": {"electrons_per_atom": 0.2, "centre_eV": -2.35, "lower_mark_eV": -4.1, "upper_mark_eV": -0.2}, "Pt 5d": {"electrons_per_atom": 8.9, "centre_eV": -3.44, "lower_mark_eV": -4.3, "upper_mark_eV": -2.5}, "Cu 3d": {"electrons_per_atom": 9.7, "centre_eV": -3.17, "lower_mark_eV": -3.9, "upper_mark_eV": -2.6}}, "states_at_the_fermi_level_per_eV_per_atom": 0.81, "mean_states_per_eV_per_atom_in_ranges_from_the_fermi_level": {"−1.5 to 0 eV": 0.42, "−0.3 to 0 eV": 0.75, "0 to 0.3 eV": 0.88, "0 to 1.5 eV": 1.03}, "shares_at_the_fermi_level_percent": {"La 5d": 64, "La 4f": 6, "Pt 5d": 6, "Cu 3d": 1, "the rest": 22}, "states_at_the_fermi_level_per_eV_per_atom_of_its_element": {"La 5d": 1.05, "La 4f": 0.1, "Pt 5d": 0.12, "Cu 3d": 0.074}}, "ground_state": {"method": "r²SCAN", "program": "our DFT code", "energy_above_hull_meV_per_atom": 8, "magnetic_order": "none"}, "notes_on_the_results": {"notes": ["Within 1.5 eV of the Fermi level the density of states, per eV and atom and averaged over about 0.1 eV, is highest (1.71) at the upper end of that range. Within 1.5 eV of the Fermi level it is lowest (0.042) at the lower end of that range.", "The remaining notes are on the crystal's structure and ground state.", "Learned potentials relaxed some other structures of this formula and put them higher, and DFT didn't calculate them, so one may still be lower."]}, "run_times": {"this_property": ["Our DFT code, r²SCAN single point with density of states (8 atoms, 288 k-points, 1,530-point k-mesh for the density of states): 59 s on 16 vCPUs (AMD EPYC)."]}}